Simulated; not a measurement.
{"formula": "Mg4Sb2O9", "space_group": "P-3c1", "property": "point defect", "of": {"defect": "interstitial Mg"}, "method": {"name": "r²SCAN supercell at one k-point, searched from several starting structures in PBEsol, corrected for its size, and set against HSE06's band edges", "program": "VASP 6.6.1, with our DFT code for the band edges and the permittivity, and pydefect 0.10.1 for the correction"}, "notes": ["Charges from +2 to 0 were calculated, in a supercell of 120 atoms whose images lie 10.3 Å apart. There, at one mean-value k-point, away from Γ, VASP relaxed six defect structures with PBEsol, and then, with r²SCAN, the best at each charge that the defect held. A relaxation stops, often at its first step in the second functional, once it is predicted to gain under 4 meV more in the first or 8 meV in the second, and that gain is counted. One that runs out of steps may have up to 50 meV left. The size correction (after Kumagai and Oba) uses a static permittivity of 8.3 to 11.1 by axis.", "Only its likeliest places were calculated, so a lower one may have been missed. Only the nearest neighbours are listed, so longer bonds may be left out. HSE06 often makes so wide a gap too narrow, by a few tenths of an eV or, in the widest, by over 2 eV, so levels may lie further from one edge or both than is given, and one just inside the true gap may be missed. The edges' error also passes into the formation energies of charged states, and of those with a shallow or localised carrier.", "The remaining notes are on the crystal's structure and ground state.", "The gap in r²SCAN is typically 20 to 30% too narrow, by our tests."], "caution": "Some of these results are doubtful; see the notes after them.", "structure": {"cell": {"a": 5.169, "c": 13.962}, "sites": [["Mg", "4d", "1/3", "2/3", 0.0175], ["Mg", "4d", "1/3", "2/3", 0.3131], ["Sb", "4c", 0, 0, 0.1441], ["O", "6f", 0.2864, 0, 0.25], ["O", "12g", 0.0288, 0.3525, 0.9144]], "relaxed_in": "r²SCAN", "starting_structure": "a calculated one from the Alexandria database"}, "values": {"host_band_gap_eV": 4.82, "stable_charges": [2, 1], "further_charges_may_be_stable": true, "transition_levels": [{"charges": "+2/+1", "above_valence_band_eV": null, "below_conduction_band_eV": null}], "formation_energy_with_fermi_level_at_valence_band_top_eV": {"+2": -3.87, "+1": null}, "formation_energy_with_fermi_level_in_mid_gap_eV": 0.96, "growth_for_these_energies": {"favours_the_defect": "most", "chemical_potentials_from_elements_at_0_K_eV": {"Mg": -3.74}, "in_equilibrium_with": ["solid MgO from the Materials Project", "solid MgSb₂O₄ from the Materials Project"]}, "opposite_growth": {"chemical_potentials_from_elements_at_0_K_eV": {"Mg": -4.91}, "in_equilibrium_with": ["O₂ gas at 1000 K and 1 bar", "solid MgSb₂O₆ from the Materials Project"], "adds_to_formation_energy_eV": 1.17}, "unpaired_electrons": {"+2": 0, "+1": 1}}, "ground_state": {"method": "r²SCAN", "program": "our DFT code", "energy_above_hull_meV_per_atom": 0, "magnetic_order": "none"}, "notes_on_the_results": {"notes": ["Aligned by the mean electrostatic potential, HSE06's valence-band top lies 0.87 eV below r²SCAN's, and its conduction-band bottom 0.27 eV above r²SCAN's, whose gap is 3.68 eV with the supercell's settings. These values leave out spin–orbit coupling, which hardly changes the ground state's gap. Unless it is said below, a deep level stays put while those edges move, so its depth changes by that edge's shift.", "It isn't known whether the defect can turn negative.", "At a charge of +2, it has 6 O at 2.04 to 2.07 Å and 2 Mg at 2.44 to 2.48 Å. At a charge of +1 the defect has the localised electron. 30% of its orbital is on one Sb, with 53% in all on four O nearby. The Sb's 6 bonds to O, of 1.92 to 2.18 Å, lengthen by between 0.07 and 0.26 Å. The Sb moves 0.18 Å relative to those neighbours.", "From its element at 0 K, whatever else that would form, it costs 3.74 eV less.", "The following capture's numbers are only for information, and aren't settled, since the energy of one of its two charges isn't. At a charge of +1 the defect can capture a hole from the valence-band top, which frees 3.43 eV. The atoms then move, by 2.6 amu^½ Å in mass-weighted distance, and give 1.52 eV to phonons, so the emission peaks at 1.91 eV. Of that relaxation, 0.29 eV is the correction for the cell's size, mostly for the ions' polarisation beyond it. The motion and its forces are only those within the cell. By the forces that set off that motion, the phonons' mean energy is 63 meV, and so the Huang–Rhys factor is 24. That makes the band 0.73 eV wide at half its height in the cold, and 0.79 eV at 300 K. The two states' parabolas cross 0.60 eV up, which is the classical barrier to capture without light. Any error in HSE06's gap passes into these energies.", "These further numbers aren't settled. A state at a charge of 0 isn't counted, since this method can't put a further, loosely held electron on the same footing as the trapped first one. If it is counted, then by r²SCAN's own states, at +2, +1 and 0, without the trapped one, (+1/0) lies 0.03 eV inside the conduction band. A carrier in a wide orbital is counted from its band edge there, and moves with it from r²SCAN to HSE06. The energy of so spread an electron depends on the cell. At its one k-point, the perfect crystal's lowest empty level lies 0.48 eV above the conduction-band bottom.", "At a charge of +1 the electron is loosely trapped. In our tests such ones came out up to 1.1 eV deeper than in HSE06, so that charge's energy and levels aren't settled. Whether a charge more negative than +1 is stable isn't known, since that turns on an energy that this method can't give.", "These numbers aren't settled, and are only for information. With the Fermi level at the valence-band top, the formation energy came out at −0.44 eV at a charge of +1 and 4.33 eV or less at 0. A bound isn't a run's energy, but that of the next charge with a weakly bound carrier added. A localised carrier's energy is from an orbital of the distorted cell without it, and moves with its band edge from r²SCAN to HSE06. Counted from the valence-band top, the runs put the level (+2/+1) at 3.43 eV.", "O₂ is taken as no richer than at 1000 K and 1 bar, and all else is at 0 K. With the Fermi level less than 1.93 eV above the valence-band top its energy is below zero, so it would form until it had pushed the Fermi level back."], "on_the_method": {"known_error": "This sort of defect wasn't checked systematically, but donors' levels deeper than 0.1 eV were 0.4 eV from measured ones on average, and anion vacancies' 0.6 eV; formation energies were 0.5 eV off for Schottky and Frenkel pairs, nearly all in halides, and a like calculation of neutral oxygen vacancies was 0.8 eV off."}}, "run_times": {"this_property": ["Our DFT code, HSE06 single point (30 atoms, 36 k-points): 46 s on 16 vCPUs (AMD EPYC).", "Our DFT code, r²SCAN single point with band energies (30 atoms, 72 k-points, bands at 4 k-points): 16 s on 4 vCPUs (AMD EPYC).", "Our DFT code, r²SCAN DFPT Γ-point phonons, permittivity and Born charges with their ground state (30 atoms, 36 k-points, further k-points of its own for the field's response): 64 s on 16 vCPUs (AMD EPYC).", "pydefect, finite-size charge corrections, 10 runs: 2 to 4 s each on 4 vCPUs, summing to 26 s.", "Its runs, timed or not, include those on the perfect crystal, and any on an element, but not those behind its hull of competing phases."]}}